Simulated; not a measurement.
{"material": "amorphous Co₅₆Al₁₉W₁₄Zr₁₁", "nominal_atomic_percent": {"Al": 19.0, "Co": 56.0, "W": 14.0, "Zr": 11.0}, "how_its_cells_were_made": "The learned potential PET-OMat-S 1.0 cooled 4 melts of about 100 atoms (starting temperature 2300 to 2600 K) at 25 to 29 K/ps, with its pressure corrected to DFT's, to 45% of their starting temperature, and then to 300 K in a few ps. VASP, in r²SCAN at one k-point, with collinear spin from a ferromagnetic start, then relaxed each glass's atoms and volume at 0 K. So fast a quench leaves more disorder than a real glass has, and the composition may really crystallise or unmix.", "cell": "Number 3 of 4. One cell's values scatter about the glass's.", "atoms_in_the_cell": {"Al": 19, "Co": 55, "W": 14, "Zr": 11}, "structure": {"method": "A learned potential's quench, relaxed in r²SCAN by VASP.", "cubic_cell_side_angstrom": 10.974, "positions_angstrom": {"Al": [[2.6, 2.9, 7.77], [7.44, 2.98, 1.18], [5.72, 7.64, 7.52], [5.38, 4.84, 0.75], [6.74, 2.73, 8.09], [10.14, 0.88, 4.35], [0.34, 7.88, 2.27], [1.45, 9.0, 6.45], [2.92, 3.62, 5.3], [5.55, 10.83, 3.67], [9.08, 5.77, 4.83], [5.18, 4.16, 3.5], [9.6, 3.88, 10.68], [1.44, 6.89, 8.43], [1.96, 0.62, 8.67], [9.62, 7.26, 0.39], [6.78, 10.7, 0.64], [4.67, 3.78, 9.39], [1.28, 4.16, 9.64]], "Co": [[2.13, 7.88, 4.12], [3.41, 1.29, 6.27], [10.46, 5.82, 9.33], [6.13, 1.96, 10.36], [3.23, 10.87, 2.65], [3.28, 10.06, 4.94], [10.73, 7.72, 4.6], [6.0, 8.88, 9.59], [8.44, 7.17, 2.74], [4.83, 3.3, 6.71], [5.87, 9.21, 5.43], [4.38, 7.74, 0.44], [2.07, 10.68, 0.09], [8.34, 0.39, 2.47], [0.15, 2.37, 8.26], [0.47, 2.77, 3.5], [10.02, 9.81, 5.86], [8.32, 8.24, 5.02], [5.82, 6.46, 2.43], [7.17, 4.2, 9.99], [3.69, 7.9, 9.08], [7.87, 10.63, 4.83], [8.4, 9.37, 10.03], [9.51, 2.51, 2.18], [3.25, 1.82, 10.3], [2.54, 8.87, 1.92], [4.89, 9.75, 1.5], [9.43, 3.39, 4.54], [3.78, 7.82, 5.89], [0.92, 9.91, 4.16], [5.46, 6.3, 9.74], [0.65, 5.86, 0.46], [7.88, 6.52, 6.75], [4.68, 1.98, 4.37], [0.95, 0.46, 6.38], [3.16, 5.81, 10.17], [1.65, 9.33, 8.86], [0.92, 4.7, 7.2], [0.38, 1.68, 10.55], [1.59, 6.59, 6.06], [7.58, 4.59, 3.13], [10.39, 8.11, 9.21], [10.84, 9.75, 10.84], [7.0, 9.02, 3.04], [3.64, 5.85, 4.45], [9.54, 9.46, 3.49], [3.09, 3.86, 0.41], [2.86, 3.54, 2.94], [7.73, 5.62, 0.82], [2.25, 1.71, 1.46], [6.3, 5.09, 7.81], [8.75, 2.14, 9.2], [4.61, 1.44, 8.45], [0.39, 2.74, 5.95], [8.96, 9.41, 1.33]], "W": [[0.84, 3.61, 1.35], [10.1, 7.46, 6.93], [7.75, 9.39, 7.17], [9.82, 5.16, 2.22], [2.12, 1.26, 4.23], [6.94, 0.17, 8.86], [7.02, 3.78, 5.66], [9.07, 0.84, 0.07], [1.82, 7.99, 10.83], [6.89, 7.91, 0.75], [4.34, 10.51, 10.25], [7.29, 2.06, 3.84], [6.0, 0.91, 6.22], [4.45, 8.29, 3.43]], "Zr": [[4.1, 10.01, 7.43], [2.95, 6.08, 1.96], [0.87, 5.22, 4.17], [6.25, 6.57, 4.9], [3.73, 5.63, 7.37], [4.79, 1.81, 1.65], [9.24, 4.41, 7.61], [10.21, 10.61, 8.45], [8.8, 1.52, 6.62], [7.96, 6.85, 9.16], [0.32, 0.13, 1.95]]}}, "density": {"method": "The volume that VASP's r²SCAN gave after the learned potential's quench.", "known_error": "Against 31 measured amorphous metals it was 3% high on average, and its root-mean-square error in a change was 9%.", "g_per_cm3": 9.21}}